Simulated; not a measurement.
{"formula": "WOBr4", "space_group": "I4", "property": "lattice thermal conductivity", "of": {"temperature_K": 300}, "method": {"name": "the phonons' Boltzmann equation with three-phonon, four-phonon and isotope scattering, and wave-like tunnelling between branches, on forces from r²SCAN+rVV10", "program": "The DFT code, phono3py 4.13 and FourPhonon 1.3, with our own scripts for the force constants", "known_error": "In our test of r²SCAN+rVV10 near 300 K on 14 crystals of layers or chains, and none of molecules, it was typically a factor of 1.4 from the measured value, and mostly too high."}, "notes": ["The crystal is taken as perfectly ordered, and any mixing of its elements on one kind of site, as in a solid solution, would usually lower the conductivity, and greatly if their masses differ widely.", "The conductivity is a mean over directions, for the perfect lattice as it is at 0 K, whether or not that survives to this temperature.", "The force constants were fitted to the forces in 244 randomly displaced supercells, with Born charges found by perturbation theory with r²SCAN.", "Across weak bonds the value is the least sure: in three layered crystals, other random supercells moved it by 11 to 24%, and the ratio of the best direction to the worst by up to 37%.", "The strongest bonds set the cubic forces' share, which says little of a loosely held atom.", "The carriers' medians are weighted by the heat that each mode carries, and that of the free path needn't be the product of the other two. These medians follow whichever modes still carry the heat, so more scattering can raise them.", "The carriers' speed along a direction is only its part that way, and the figures that name no direction are of the mean.", "Branches are counted from the lowest at each wavevector.", "The phonons' mesh has 1,862 wavevectors, and a listed mode's share of the heat is that of all its equivalent wavevectors together. The modes nearest Γ also stand for the longer waves that the mesh misses, so their shares, and those of the lowest frequencies, depend on the mesh. The four-phonon rates are sampled at random, so the lifetime and share of a mode that is scattered mostly that way can be far off.", "Tunnelling between branches is in the conductivity, and is left out of the shares of the heat and of the medians.", "Wavevectors q are in the reciprocal axes of the conventional cell.", "The values leave out spin–orbit coupling.", "The remaining notes are on the crystal's structure and ground state.", "The gap of a halide in r²SCAN+rVV10 is typically 25 to 35% too narrow, by our tests.", "With spin–orbit coupling a gap in r²SCAN+rVV10 is usually too narrow, so it needn't be nearer the real one than the gap without."], "values": {"conductivity_W_per_m_K": 2.6, "conductivity_by_axis_W_per_m_K": {"a": 0.8, "b": 0.8, "c": 6.1}, "isotopically_pure_conductivity_W_per_m_K": 2.6, "conductivity_in_100_nm_grains_W_per_m_K": 2.1, "conductivity_by_axis_within_one_100_nm_grain_W_per_m_K": {"a": 0.63, "b": 0.63, "c": 5.0}, "frequency_below_which_heat_is_carried_in_100_nm_grains_cm-1": {"50%": 70, "90%": 793}, "percent_of_heat_by_the_lowest_three_branches_in_100_nm_grains": 46, "lattice_thermal_diffusivity_mm2_per_s": 1.8, "isochoric_heat_capacity_MJ_per_m3_K": 1.44, "heat_carriers": {"median_free_path_nm": 13, "median_speed_km_per_s": 2.5, "median_lifetime_ps": 5.9, "percent_of_heat_capacity_that_carries_half_the_heat": 3.5}, "heat_carriers_along_the_best_direction": {"median_speed_km_per_s": 2.9, "median_lifetime_ps": 4.8, "percent_of_heat_capacity_that_carries_half_the_heat": 2.3}, "heat_carriers_along_the_worst_direction": {"median_speed_km_per_s": 0.96, "median_lifetime_ps": 10, "percent_of_heat_capacity_that_carries_half_the_heat": 0.66}, "frequency_below_which_heat_is_carried_cm-1": {"50%": 48, "90%": 778}, "percent_of_heat_by_frequency_cm-1": {"0 to 100": 62, "100 to 200": 20, "200 to 300": 5, "300 to 400": 2, "400 to 500": 0, "500 to 600": 0, "600 to 700": 0, "700 to 800": 3, "800 to 900": 7, "over 900": 1}, "percent_of_heat_by_branch": {"1": 12, "2": 14, "3": 27, "4": 5, "5": 1, "6": 1, "7 to 18": 40}, "modes_that_carry_the_most_heat": [{"branch": 3, "at": "q = (1/7, 0, 1/19)", "equivalent_wavevectors": 8, "frequency_cm-1": 22, "speed_km_per_s": 4.3, "lifetime_ps": 30, "percent_of_heat": 4.3}, {"branch": 3, "at": "q = (0, 0, 1/19)", "equivalent_wavevectors": 2, "frequency_cm-1": 23, "speed_km_per_s": 4.8, "lifetime_ps": 54, "percent_of_heat": 2.4}, {"branch": 3, "at": "q = (1/7, 1/7, 1/19)", "equivalent_wavevectors": 8, "frequency_cm-1": 23, "speed_km_per_s": 3.5, "lifetime_ps": 23, "percent_of_heat": 1.9}, {"branch": 3, "at": "q = (1/7, 0, 2/19)", "equivalent_wavevectors": 8, "frequency_cm-1": 42, "speed_km_per_s": 4.2, "lifetime_ps": 17, "percent_of_heat": 1.8}, {"branch": 3, "at": "q = (1/7, 1/7, 2/19)", "equivalent_wavevectors": 8, "frequency_cm-1": 42, "speed_km_per_s": 4.1, "lifetime_ps": 14, "percent_of_heat": 1.4}, {"branch": 2, "at": "q = (1/7, 0, 0)", "equivalent_wavevectors": 4, "frequency_cm-1": 10, "speed_km_per_s": 1.8, "lifetime_ps": 78, "percent_of_heat": 1.2}, {"branch": 3, "at": "q = (1/7, 0, 0)", "equivalent_wavevectors": 4, "frequency_cm-1": 11, "speed_km_per_s": 2.0, "lifetime_ps": 56, "percent_of_heat": 1.1}, {"branch": 3, "at": "q = (2/7, 0, 2/19)", "equivalent_wavevectors": 8, "frequency_cm-1": 42, "speed_km_per_s": 3.9, "lifetime_ps": 12, "percent_of_heat": 1.1}], "heat_capacity_weighted_anharmonic_linewidth_percent_of_frequency": 2.1, "cubic_forces_at_classical_thermal_displacements_percent_of_harmonic": 16, "four_phonon_percent_of_heat_carrying_phonons_scattering": 19, "tunnelling_percent_of_conductivity": 2}, "structure": {"cell": {"a": 9.03, "c": 3.85}, "sites": [["W", "2a", 0, 0, 0], ["O", "2a", 0, 0, 0.4557], ["Br", "8c", 0.0715, 0.7388, 0.9377]], "relaxed_in": "r²SCAN+rVV10", "starting_structure": "a calculated one from the Materials Project"}, "ground_state": {"method": "r²SCAN+rVV10", "program": "dft", "energy_above_hull_meV_per_atom": 0, "magnetic_order": "none"}, "notes_on_the_results": {"notes": ["The conductivity would be 32% higher without four-phonon scattering, and 7% lower in the relaxation-time approximation.", "Our own correction for the longest sound waves, which phono3py's mesh samples poorly, gives 6% of the conductivity.", "The grains' walls are taken to scatter every phonon. The conductivity in grains includes 0.06 W/(m K) of tunnelling, which was calculated again with the walls' scattering added to the modes' widths. The values by axis within one grain include tunnelling.", "By the fitted force constants, the lowest optical mode at Γ is 63 cm⁻¹, moving the atoms mostly perpendicular to c, with 100% of its kinetic energy on Br; and the lowest mode of the waves that double the cell, at q = (1/2, 1/2, 0), is 22 cm⁻¹, moving the atoms mostly perpendicular to c, with 57% of its kinetic energy on Br and 40% on W. Under 40 cm⁻¹ the fit can be off by tens of cm⁻¹, and can hide a weak instability. A mode can be low because its atoms are heavy, so these shares needn't show which atom is held most loosely.", "A separate calculation of its harmonic spectrum, by frozen waves, found no imaginary mode at its own wavevectors."]}, "run_times": {"this_property": ["Drawing of randomly displaced supercells: 2 s on 4 vCPUs (AMD EPYC).", "r²SCAN+rVV10 single point, 110 runs: from 4 s (30 atoms, 2×2×2 k-mesh) to 15 s (30 atoms, 3×3×3 k-mesh) on 16 vCPUs (AMD EPYC), summing to 14 min.", "r²SCAN+rVV10 single point, 138 runs: from 6 s (18 atoms, 2×2×2 k-mesh) to 22 s (24 atoms, 12 k-points) on 4 vCPUs (AMD EPYC), summing to 30 min.", "r²SCAN DFPT permittivity and Born charges with their ground state (6 atoms, 160 k-points, further k-points of its own for the field's response): 9 s on 16 vCPUs (AMD EPYC).", "phono3py and FourPhonon, phonon Boltzmann transport with three-phonon scattering and randomly sampled four-phonon processes, after a fit of force constants to given forces (6 atoms, 1,862 three-phonon q-points): 3.7 min on 16 vCPUs (AMD EPYC).", "Together these used 6.8 vCPU-hours."]}}